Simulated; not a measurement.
{"formula": "ThOsSi3", "space_group": "I4mm", "property": "relaxed structure and formation energy", "method": {"name": "r²SCAN", "program": "our DFT code", "known_error": "On alloys and other crystals with few anions or none in our tests, it missed measured formation enthalpies by 0.05 eV per atom and volumes by 1.5% on average. Its competing phases and elements may have used one too. Put on one zero, their energies agreed within 0.13 meV per atom in nine of ten, but about one magnetic run in fifty ended in another state."}, "notes": ["A learned potential took the relaxation's first steps, and DFT finished it. No distortion of lower symmetry was looked for, except any that an order of spins or orbitals brings, so the crystal may be unstable against one.", "The values with spin–orbit coupling rest on a further run, with no atom moved. All the others leave it out. In our tests on ThN and ThTe, the coupling raised the formation energy by 0.01 eV per atom in our DFT code, but by 0.06 and 0.03 in VASP.", "The hull is built from a list of measured and predicted phases of these elements, in the same method. Most of those were relaxed by a learned potential and then loosely by DFT, which in a few left the potential's cell as it was.", "In our tests the cohesive energies of 22 transition metals missed by 0.4 eV per atom on average, and a compound carries its elements' errors in proportion.", "In our tests the cohesive energies of Th to Cm missed by up to 1 eV per atom.", "The states at the Fermi level are averaged over about 0.1 eV.", "A label such as Si1 counts that element's sites, in the structure's order.", "The formation energy is relative to fcc Th, hcp Os and diamond Si.", "Our list of phases has no other structure of this formula, so none was compared.", "Thorium has no stable isotope, so this crystal is radioactive."], "structure": {"cell": {"a": 4.241, "c": 9.961}, "sites": [["Th", "2a", 0, 0, 0], ["Os", "2a", 0, 0, 0.3388], ["Si", "2a", 0, 0, 0.575], ["Si", "4b", 0, 0.5, 0.2311]], "relaxed_in": "r²SCAN", "before_relaxation": {"source": "a calculated one from the Materials Project", "space_group": "I4mm", "cell": {"a": 4.242, "c": 9.954}, "sites": [["Th", "2a", 0, 0, 0], ["Os", "2a", 0, 0, 0.3393], ["Si", "2a", 0, 0, 0.5757], ["Si", "4b", 0, 0.5, 0.2311]]}}, "values": {"formation_energy_eV_per_atom": -0.691, "energy_above_hull_meV_per_atom": 0, "cohesive_energy_eV_per_atom": 6.3, "band_gap_eV": 0.0, "states_at_fermi_level_per_eV_per_atom": 0.29, "unenhanced_sommerfeld_coefficient_mJ_per_K2_per_mol_of_atoms": 0.69, "density_g_per_cm3": 9.39, "volume_Å3_per_atom": 17.91, "magnetic_order": "none", "formation_energy_with_spin_orbit_eV_per_atom": -0.687, "band_gap_with_spin_orbit_eV": 0.0, "states_at_fermi_level_with_spin_orbit_per_eV_per_atom": 0.3, "dimensions_of_bonding": 3, "is_polar": true, "nearest_neighbours_Å": {"Os–Si": 2.35, "Th–Si": 3.09}, "neighbours": {"Th": "12 Si (4 at 3.09, 4 at 3.13 and 4 at 3.42 Å) and 5 Os (1 at 3.37 and 4 at 3.40 Å)", "Os": "5 Si (1 at 2.35 and 4 at 2.38 Å) and 5 Th (1 at 3.37 and 4 at 3.40 Å)", "Si1": "1 Os at 2.35 Å, 4 Si at 2.63 Å and 4 Th at 3.09 Å", "Si2": "2 Os at 2.38 Å (126° apart), 2 Si at 2.63 Å and 4 Th (2 at 3.13 and 2 at 3.42 Å) [4 more Si at 3.00 Å]"}, "lowest_mixture_of_other_formulas": [{"formula": "Th2Os3Si5", "space_group": "C2/c", "share_of_atoms": 0.4, "formation_energy_eV_per_atom": -0.799, "structure_is_by_analogy": true}, {"formula": "ThSi2", "space_group": "P6/mmm", "share_of_atoms": 0.36, "formation_energy_eV_per_atom": -0.628, "structure_is_from": "the Materials Project"}, {"formula": "OsSi2", "space_group": "Cmce", "share_of_atoms": 0.24, "formation_energy_eV_per_atom": -0.479, "structure_is_from": "the Materials Project"}], "energy_above_that_mixture_meV_per_atom": -30}, "notes_on_the_results": {"notes": ["The relaxed crystal is itself among the listed phases, one from the Materials Project, and the Materials Project or the COD lists a sample in its space group.", "No lower state came from starting with parallel or opposed spins.", "Its electrons could fill whole bands, but these overlap the next by at least 1.35 eV."]}, "run_times": {"relaxation_and_ground_state": ["The learned potential PET-MAD, first guess at the structure, which DFT may not use (5 atoms): 10 s on 4 vCPUs (AMD EPYC).", "Our DFT code, r²SCAN single point, 11 runs: from 5 s (5 atoms, 400 k-points, light settings) to 45 s (10 atoms, 216 k-points, spin-polarised, light settings) on 4 vCPUs, summing to 2.4 min.", "Our DFT code, r²SCAN single point (10 atoms, 256 k-points, spin-polarised, light settings): 19 s on 16 vCPUs (AMD EPYC).", "Our DFT code, r²SCAN relaxation (5 atoms, 512 k-points, 6 steps): 25 s on 4 vCPUs (Intel Xeon).", "Our DFT code, r²SCAN single point with band energies (5 atoms, 512 k-points, bands at 210 k-points): 13 s on 4 vCPUs (AMD EPYC).", "Our DFT code, r²SCAN single point with density of states (5 atoms, 243 k-points, 1,944-point k-mesh for the density of states): 8 s on 4 vCPUs (AMD EPYC).", "Our DFT code, r²SCAN+SOC single point with density of states (5 atoms, 243 k-points, 1,944-point k-mesh for the density of states): 13 s on 16 vCPUs (AMD EPYC).", "Together these used 22 vCPU-minutes."]}}